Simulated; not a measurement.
{"formula": "Li3CeCl7", "space_group": "Cm", "property": "electric field gradients and quadrupole couplings", "method": {"name": "r²SCAN+rVV10", "program": "dft", "known_error": "In our tests on 74 crystals, 83 quadrupole couplings of various elements lay typically 10% from the measured ones, and within 25% four times in five, though small ones can be far off."}, "notes": ["The gradients are for atoms at rest. Vzz is the tensor's principal value of largest size. A coupling is the size of eQVzz/h, for the isotope's tabulated quadrupole moment Q (Stone, IAEA, INDC(NDS)-0833, 2021). A site's number counts its element's sites in the structure's order.", "Spin–orbit coupling is left out, which can move the gradients at and beside Ce. In our tests it moved some heavy elements' by next to nothing, and Bi's in Bi₂Se₃ by over half.", "The remaining notes are on the crystal's structure and ground state.", "The gap of a halide in r²SCAN+rVV10 is typically 25 to 35% too narrow, by our tests."], "structure": {"cell": {"a": 11.463, "b": 7.712, "c": 7.901, "beta": 130.17}, "sites": [["Li", "2a", 0, 0, 0], ["Li", "4b", 0.1183, 0.2256, 0.5731], ["Ce", "2a", 0.6008, 0, -0.0008], ["Cl", "2a", 0.3002, 0, 0.8067], ["Cl", "2a", 0.7222, 0, 0.7632], ["Cl", "2a", 0.9014, 0, 0.3081], ["Cl", "4b", 0.0055, 0.2162, 0.7572], ["Cl", "4b", 0.1212, 0.2574, 0.2633]], "relaxed_in": "r²SCAN+rVV10", "starting_structure": "a calculated one from the Alexandria database"}, "values": {"sites": {"Li1": {"Vzz_1e21_V_per_m2": 0.039, "asymmetry": 0.05, "isotope": "7Li", "quadrupole_coupling_size_MHz": 0.038, "highest_NQR_line_MHz": 0.019}, "Li2": {"Vzz_1e21_V_per_m2": 0.049, "asymmetry": 0.16, "isotope": "7Li", "quadrupole_coupling_size_MHz": 0.047, "highest_NQR_line_MHz": 0.024}, "Ce": {"Vzz_1e21_V_per_m2": 6.73, "asymmetry": 0.35}, "Cl1": {"Vzz_1e21_V_per_m2": 6.06, "asymmetry": 0.25, "Vzz_axis": "at 51° to its shortest bond (to Li)", "isotope": "35Cl", "quadrupole_coupling_size_MHz": 12.0, "highest_NQR_line_MHz": 6.05}, "Cl2": {"Vzz_1e21_V_per_m2": 3.26, "asymmetry": 0.07, "Vzz_axis": "at 85° to its shortest bond (to Li)", "isotope": "35Cl", "quadrupole_coupling_size_MHz": 6.43, "highest_NQR_line_MHz": 3.22}, "Cl3": {"Vzz_1e21_V_per_m2": 5.71, "asymmetry": 0.69, "Vzz_axis": "towards a neighbouring Ce", "isotope": "35Cl", "quadrupole_coupling_size_MHz": 11.3, "highest_NQR_line_MHz": 6.06}, "Cl4": {"Vzz_1e21_V_per_m2": 3.76, "asymmetry": 0.75, "Vzz_axis": "towards a neighbouring Ce", "isotope": "35Cl", "quadrupole_coupling_size_MHz": 7.44, "highest_NQR_line_MHz": 4.05}, "Cl5": {"Vzz_1e21_V_per_m2": 5.4, "asymmetry": 0.69, "Vzz_axis": "towards a neighbouring Ce", "isotope": "35Cl", "quadrupole_coupling_size_MHz": 10.7, "highest_NQR_line_MHz": 5.74}}}, "ground_state": {"method": "r²SCAN+rVV10", "program": "dft", "energy_above_hull_meV_per_atom": 58, "magnetic_order": "none"}, "notes_on_the_results": {"notes": ["By Löwdin's projections, Cl1's p orbital along the axis of Vzz holds 1.76 electrons, and the two across it 1.89 each on average; Cl3's p orbital along the axis of Vzz holds 1.74 electrons, and the two across it 1.86 each on average; Cl5's p orbital along the axis of Vzz holds 1.75 electrons, and the two across it 1.88 each on average. These counts move charge from anions to cations, so they compare only between sites with like neighbours, and to about 0.03 electron. In our tests an imbalance of under 0.2 electron followed the gradient poorly."]}, "run_times": {"this_property": ["r²SCAN+rVV10 single point with electric field gradients (11 atoms, 160 k-points): 18 s on 16 vCPUs (Intel Xeon).", "r²SCAN+rVV10 single point (11 atoms, 160 k-points): 14 s on 16 vCPUs (AMD EPYC).", "Together these used 8.5 vCPU-minutes."]}}